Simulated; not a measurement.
{"formula": "PbBrCl", "space_group": "Pnma", "property": "effective masses", "method": {"name": "r²SCAN+rVV10 without spin–orbit coupling or phonons, as the bare bands' conductivity masses, averaged over each edge's carriers at 300 K", "program": "The DFT code and BoltzTraP2 26.3.1", "known_error": "Without spin–orbit coupling, masses in compounds of Tl, Pb, Bi, Po or At can be far off, and in our tests on two lead chalcogenides were about four times the measured ones or more."}, "notes": ["A carrier's mass is the harmonic mean over directions.", "The distance to the next band is the least at one k-point, among the states within 0.1 eV of the edge.", "Spin–orbit coupling on its heavy atoms can change the masses markedly.", "Coordinates of k are in the reciprocal axes of the conventional cell.", "The remaining notes are on the crystal's structure and ground state.", "Without spin–orbit coupling, the gap in r²SCAN+rVV10 of a halide of Tl or Pb is typically about 10% too narrow.", "With spin–orbit coupling a gap in r²SCAN+rVV10 is usually too narrow, so it needn't be nearer the real one than the gap without."], "caution": "Some of these results are doubtful; see the notes after them.", "values": {"electron_mass_mₑ": 0.59, "electron_masses_by_direction_mₑ": {"along a": 0.49, "along b": 0.52, "along c": 0.86}, "electron_density_of_states_mass_mₑ": 2.1, "effective_density_of_conduction_states_at_300_K_per_cm3": 7.9e+19, "conduction_bottom_at": "near k = (0.36, 0.26, 0.02)", "distance_to_the_next_conduction_band_eV": 0.0, "hole_mass_mₑ": 1.7, "hole_masses_by_direction_mₑ": {"along a": 1.2, "along b": 1.5, "along c": 3.6}, "hole_density_of_states_mass_mₑ": 3.5, "effective_density_of_valence_states_at_300_K_per_cm3": 1.7e+20, "valence_top_at": "near k = (0, 0.43, 0)", "distance_to_the_next_valence_band_eV": 0.0}, "structure": {"cell": {"a": 7.755, "b": 4.572, "c": 9.179}, "sites": [["Pb", "4c", 0.247, 0.25, 0.1045], ["Br", "4c", 0.4719, 0.25, 0.8318], ["Cl", "4c", 0.3585, 0.25, 0.4318]], "relaxed_in": "r²SCAN+rVV10", "starting_structure": "a calculated one from the Materials Project"}, "ground_state": {"method": "r²SCAN+rVV10", "program": "dft", "energy_above_hull_meV_per_atom": 0, "magnetic_order": "none"}, "notes_on_the_results": {"notes": ["With spin–orbit coupling the conduction bottom is at Γ, so the electrons' masses may differ from these.", "The remaining notes are on the crystal's structure and ground state.", "Learned potentials relaxed some other structures of this formula and put them higher, and DFT didn't calculate them, so one may still be lower."]}, "run_times": {"this_property": ["r²SCAN+rVV10 single point with band energies, 6 runs (12 atoms, 45 k-points): from 8 s (bands at 40 k-points) to 19 s (bands at 320 k-points) on 16 vCPUs (AMD EPYC), summing to 75 s.", "r²SCAN+rVV10 single point with band energies (12 atoms, 45 k-points, bands at 2 k-points): 10 s on 4 vCPUs (AMD EPYC).", "BoltzTraP2, band interpolation and Boltzmann transport (12 atoms, 12 bands, 749 irreducible k-points): 27 s on 4 vCPUs (AMD EPYC).", "Together these used 22 vCPU-minutes."]}}